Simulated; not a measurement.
{"stack_from_the_bottom_up": "Ir(111) | Al3Ti(112)", "subject": "The electrical resistance and the adhesion of a clean, sharp join of two conductors, as at the floor of a via in a chip's wiring.", "series": ["Sharp joins with Ir(111) (what changes is the other conductor, and with it the match of the lattices)", "Sharp joins with Al3Ti(112) (what changes is the other conductor, and with it the match of the lattices)"], "method": {"structure": "Plane-wave PAW r²SCAN in our DFT code, at 0 K, with a smooth cutoff centred on 570 eV and no spin–orbit coupling. The slab has 125 atoms and 83 Å², with vacuum beyond it and a dipole correction. Its crystals share one plane lattice, at which each bulk was relaxed along the normal. Each lead's outer planes keep that bulk's spacing, and the upper ones move as one block. The rest was relaxed with 10 k-points in the plane and 0.2 eV of Gaussian smearing, without spin.", "search": "The learned potentials PET-MAD-XS and PET-MAD proposed forms, in 360 relaxations and short anneals. Those varied each crystal's translation and twin, and the number of each lead's atoms at its face (by whole formula units), which come from or go to its bulk. 2 of 2 independent searches ended within 0.01 J/m² of PET-MAD's lowest. r²SCAN relaxed 6 forms, and the lowest that kept both leads' crystals whole is given, whose start PET-MAD had put 0.03 J/m² over its own. The faces, their terminations and orientation, and the repeat were chosen, and not searched. The interfaces were kept sharp, so mixing and reaction weren't tried.", "resistance": "Landauer transmission at zero bias between two semi-infinite perfect crystals, from plane-wave PAW DFT in our DFT code, in r²SCAN, PBEsol, LAK (the meta-GGA of Lebeda, Aschebrock and Kümmel) and PBEsol+SOC (with spin–orbit coupling), all on one structure. The junction's potential comes from a slab of 250 atoms, with about 15 Å or more of each crystal, k-points that span 38 Å or more, a Gaussian smearing of 0.1 eV and no search for lower electronic states. Each crystal's potential comes from a bulk run of its own. The plane waves fade out smoothly around 570 eV in r²SCAN, 330 eV in PBEsol, 570 eV in LAK and 330 eV in PBEsol+SOC. The conductance per area, G, is averaged over the electrons' energies at 300 K, with the atoms at rest, and is summed over 58 inequivalent k-points in r²SCAN, on a fixed mesh of 14×8. With G₁ and G₂ the perfect crystals' ballistic conductances, the specific resistance is 1/G − (1/G₁ + 1/G₂)/2, a formula that takes the arriving electrons' directions to be randomised. 1 fΩ m² is 10⁻¹⁵ Ω m².", "adhesion": "The work of adhesion parts two materials. A bare lead is left with a perfect, pure face, for which any atoms come from or go to its bulk. Each half keeps the stack's plane lattice, and was shaken and relaxed by r²SCAN, with no search for reconstructions. The energies are single points with 22 k-points and 0.15 eV of smearing, extrapolated to none, each with a search for lower electronic states, which tries other magnetic orders in r²SCAN only. PBEsol and RPBE use r²SCAN's structures, scaled evenly to their own mean volume of the two leads."}, "checks_and_errors": {"resistance": "This method missed its lab check. On sharp joins of 27 pairs of elemental metals, the main method differed from the resistances measured in cold, mostly sputtered multilayers by a factor of 1.8 on average, with 16 too high, and several off by over threefold. A magnet counted by a quarter of the sum of its two spins' resistances. Without the 4 pairs that mix most in those samples the mean factor was 1.6. Where two pairs' measurements differ by over 75%, it ordered them rightly 83% of the time. Through a layer of h-BN it was many orders of magnitude under the one measurement, whose transferred sheet may not have been in clean contact. We found no usable measurement for a conducting liner, a residue or a compound's join. As a second code, SIESTA with TBtrans repeated 88 of our smaller junctions in PBEsol, on the same structures and by the same formula. Of those, 53 had a liner or residue, and 81 were drawn at random. It gave no result on 2 more. It hadn't finished 2 more. Our DFT code's whole resistance differed from SIESTA's by a median 1.9%, and by at most 17%.", "adhesion": "Works of adhesion missed our lab check, on 12 similar pairs, nearly all with Cu. Clean cells at 0 K differed from the measurements, most of which were made hot, by 99% of their size on average (10 too high).", "our_tests_of_these_stacks": "In 12 stacks, longer leads with refined k-points moved the resistance by under 4%, but by 9% through graphene. In eight, denser k-points moved the work by under 1%. Relaxing 4 Å more of each lead moved the work by up to 3%, and the resistance by up to 4% in six joins and by 5, 9 and 21% through three crystalline films. In 12 joins drawn at random, a search of twice the effort from another seed found a form over 0.01 J/m² lower once, by 0.02 J/m². Another orientation can change both values far more. ", "limits": "A real join is often rough, mixed or contaminated. A small repeat has no widely spaced misfit dislocations, and fixes the crystals' orientation and strain."}, "layers_in_r²SCAN": {"lower Ir": {"crystal": "fcc", "surface_cells": 13, "principal_strains_in_the_plane_percent": [1.6, -2.2], "strain_along_the_normal_percent": 0.1}, "upper Al3Ti": {"crystal": "D022", "surface_cells": 3, "principal_strains_in_the_plane_percent": [2.3, -1.6], "strain_along_the_normal_percent": 0.0, "least_angle_between_its_closest_rows_and_those_of_the_crystal_below_deg": 21}, "atoms_added_to_the_lower_and_the_upper_lead's_perfect_face": [0, 0]}, "resistance": {"by_method": {"r²SCAN": {"specific_resistance_fOhm_m2": 1.53, "conductance_per_fOhm_m2": 0.3611, "perfect_crystal's_ballistic_conductance_per_fOhm_m2": {"lower Ir": 1.91, "upper Al3Ti": 0.511}, "percent_of_channels_reflected": {"lower Ir": 81.1, "upper Al3Ti": 29.4}, "percent_that_must_reflect_for_want_of_a_channel_at_the_same_wavevector_of_this_cell": {"lower Ir": 73.0, "upper Al3Ti": 0.0}, "change_in_the_resistance_on_every_other_k_point_percent": 0.5}, "PBEsol": {"specific_resistance_fOhm_m2": 1.49, "conductance_per_fOhm_m2": 0.3651, "perfect_crystal's_ballistic_conductance_per_fOhm_m2": {"lower Ir": 1.92, "upper Al3Ti": 0.508}, "percent_of_channels_reflected": {"lower Ir": 81.0, "upper Al3Ti": 28.1}, "percent_that_must_reflect_for_want_of_a_channel_at_the_same_wavevector_of_this_cell": {"lower Ir": 74.0, "upper Al3Ti": 0.0}, "change_in_the_resistance_on_every_other_k_point_percent": 0.7}, "LAK": {"specific_resistance_fOhm_m2": 1.55, "conductance_per_fOhm_m2": 0.3577, "perfect_crystal's_ballistic_conductance_per_fOhm_m2": {"lower Ir": 1.87, "upper Al3Ti": 0.513}, "percent_of_channels_reflected": {"lower Ir": 80.9, "upper Al3Ti": 30.3}, "percent_that_must_reflect_for_want_of_a_channel_at_the_same_wavevector_of_this_cell": {"lower Ir": 73.0, "upper Al3Ti": 0.0}, "change_in_the_resistance_on_every_other_k_point_percent": 0.1}, "PBEsol+SOC": {"specific_resistance_fOhm_m2": 1.5, "conductance_per_fOhm_m2": 0.362, "perfect_crystal's_ballistic_conductance_per_fOhm_m2": {"lower Ir": 1.82, "upper Al3Ti": 0.508}, "percent_of_channels_reflected": {"lower Ir": 80.1, "upper Al3Ti": 28.8}, "percent_that_must_reflect_for_want_of_a_channel_at_the_same_wavevector_of_this_cell": {"lower Ir": 72.0, "upper Al3Ti": 0.0}, "change_in_the_resistance_on_every_other_k_point_percent": 0.1}}, "range_across_methods_as_percent_of_their_mean": 4.0, "what_it_adds_to_a_via_of_10_by_10_nm_in_r²SCAN_ohm": 15.3, "specific_resistance_if_the_join_scattered_every_electron_at_random_from_r²SCAN's_leads_fOhm_m2": 1.24}, "adhesion": {"lower Ir | upper Al3Ti": {"work_of_adhesion_J_m2": {"r²SCAN": 4.38, "PBEsol": 4.52, "RPBE": 3.7}, "work_functions_of_the_parted_faces_in_r²SCAN_eV": {"lower half": 5.57, "upper half": 4.16}}}, "with_copper_for_comparison": {"Cu(111) | Ir(111)": {"specific_resistance_fOhm_m2": {"r²SCAN": 0.486, "PBEsol": 0.488, "LAK": 0.503, "PBEsol+SOC": 0.496}, "work_of_adhesion_J_m2": {"r²SCAN": 3.39, "PBEsol": 3.57, "RPBE": 2.62}}, "Cu(111) | Al3Ti(112)": {"specific_resistance_fOhm_m2": {"r²SCAN": 1.34, "PBEsol": 1.35, "LAK": 1.33}, "work_of_adhesion_J_m2": {"r²SCAN": 2.78, "PBEsol": 2.97, "RPBE": 2.19}}}, "bonds_and_charges_in_r²SCAN": {"lower Ir | upper Al3Ti": {"spacing_of_the_two_first_layers_A": 2.18, "their_ranges_of_heights_A": [0.22, 0.26], "pairs_of_the_two_materials": {"Ir-Al": {"shortest_A": 2.43, "within_3.14_A": {"per_nm2": 27.8, "mean_A": 2.65}}, "Ir-Ti": {"shortest_A": 2.39, "within_3.43_A": {"per_nm2": 13.3, "mean_A": 2.86}}}, "atoms_at_the_interface": {"lower Ir": {"Ir": {"atoms": 13, "mean_hirshfeld_moment_muB": 0.0}}, "upper Al3Ti": {"Ti": {"atoms": 3, "mean_hirshfeld_moment_muB": 0.0}, "Al": {"atoms": 9, "mean_hirshfeld_moment_muB": 0.0}}}}, "the leads' deeper relaxed planes": {"lower Ir": {"Ir": {"atoms": 26, "mean_hirshfeld_moment_muB": 0.0}}, "upper Al3Ti": {"Ti": {"atoms": 6, "mean_hirshfeld_moment_muB": 0.0}, "Al": {"atoms": 18, "mean_hirshfeld_moment_muB": 0.0}}}}, "notes": ["r²SCAN found moments of up to 0.7 μB in the stack and 0.7 μB in the upper half, counting the slab's far faces. The other methods' single points lost them, so those moments may be an artefact of r²SCAN."], "structure": {"about": "The relaxed slab. Its first 26 atoms and its next 24 are perfect crystal, which the lower and the upper lead continue.", "cell_A": [[7.3012, 0.0, 0.0], [2.7706, 11.3294, 0.0], [0.0, 0.0, 34.0]], "atoms_A": [["Ir", 3.135, 4.637, 8.723], ["Ir", 2.651, 7.251, 8.723], ["Ir", 9.468, 9.866, 8.723], ["Ir", 6.214, 1.151, 8.723], ["Ir", 5.73, 3.765, 8.723], ["Ir", 5.246, 6.38, 8.723], ["Ir", 4.762, 8.994, 8.723], ["Ir", 1.508, 0.279, 8.723], ["Ir", 1.024, 2.894, 8.723], ["Ir", 7.841, 5.508, 8.723], ["Ir", 7.357, 8.123, 8.723], ["Ir", 6.873, 10.737, 8.723], ["Ir", 3.619, 2.022, 8.723], ["Ir", 2.093, 5.796, 6.5], ["Ir", 8.911, 8.41, 6.5], ["Ir", 8.427, 11.025, 6.5], ["Ir", 5.172, 2.31, 6.5], ["Ir", 4.688, 4.924, 6.5], ["Ir", 4.204, 7.539, 6.5], ["Ir", 3.72, 10.153, 6.5], ["Ir", 0.466, 1.438, 6.5], ["Ir", 7.283, 4.053, 6.5], ["Ir", 6.799, 6.667, 6.5], ["Ir", 6.315, 9.282, 6.5], ["Ir", 3.061, 0.567, 6.5], ["Ir", 2.577, 3.181, 6.5], ["Ti", 2.462, 8.608, 24.435], ["Ti", 3.049, 1.055, 24.435], ["Ti", 6.406, 4.832, 24.435], ["Al", 7.791, 10.497, 24.435], ["Al", 1.077, 2.944, 24.435], ["Al", 4.434, 6.72, 24.435], ["Al", 0.387, 0.114, 24.432], ["Al", 3.744, 3.89, 24.432], ["Al", 7.101, 7.667, 24.432], ["Al", 5.71, 1.997, 24.437], ["Al", 1.766, 5.774, 24.437], ["Al", 5.124, 9.55, 24.437], ["Ti", 6.849, 9.4, 26.72], ["Ti", 7.435, 1.847, 26.72], ["Ti", 3.491, 5.624, 26.72], ["Al", 4.877, 11.288, 26.72], ["Al", 5.463, 3.735, 26.72], ["Al", 8.821, 7.512, 26.72], ["Al", 4.773, 0.906, 26.718], ["Al", 8.131, 4.682, 26.718], ["Al", 4.187, 8.458, 26.718], ["Al", 2.796, 2.789, 26.723], ["Al", 6.153, 6.565, 26.723], ["Al", 9.511, 10.342, 26.723], ["Ir", 6.283, 1.152, 15.42], ["Ir", 5.808, 3.727, 15.321], ["Ir", 5.28, 6.356, 15.536], ["Ir", 4.847, 9.0, 15.346], ["Ir", 1.492, 0.292, 15.373], ["Ir", 1.11, 2.958, 15.335], ["Ir", 7.816, 5.525, 15.345], ["Ir", 7.419, 8.153, 15.385], ["Ir", 6.893, 10.785, 15.394], ["Ir", 3.651, 2.034, 15.495], ["Ir", 3.164, 4.677, 15.452], ["Ir", 2.721, 7.22, 15.344], ["Ir", 9.49, 9.829, 15.531], ["Ir", 5.21, 2.298, 13.157], ["Ir", 4.74, 4.932, 13.16], ["Ir", 4.27, 7.541, 13.149], ["Ir", 3.766, 10.154, 13.169], ["Ir", 0.527, 1.462, 13.131], ["Ir", 7.328, 4.065, 13.113], ["Ir", 6.853, 6.693, 13.117], ["Ir", 6.382, 9.312, 13.142], ["Ir", 3.085, 0.591, 13.124], ["Ir", 2.654, 3.197, 13.124], ["Ir", 2.132, 5.807, 13.154], ["Ir", 8.962, 8.423, 13.14], ["Ir", 8.48, 11.027, 13.166], ["Ir", 4.191, 3.48, 10.922], ["Ir", 3.692, 6.089, 10.929], ["Ir", 3.215, 8.709, 10.932], ["Ir", 7.257, -0.007, 10.93], ["Ir", 6.769, 2.604, 10.92], ["Ir", 6.283, 5.226, 10.92], ["Ir", 5.802, 7.842, 10.923], ["Ir", 5.318, 10.453, 10.925], ["Ir", 2.062, 1.742, 10.914], ["Ir", 1.586, 4.354, 10.919], ["Ir", 8.404, 6.968, 10.921], ["Ir", 7.921, 9.581, 10.919], ["Ir", 4.659, 0.86, 10.933], ["Ti", 3.9, 6.27, 17.619], ["Ti", 7.255, 9.885, 17.592], ["Ti", 7.76, 2.412, 17.567], ["Al", 9.238, 8.144, 17.492], ["Al", 2.66, 0.593, 17.498], ["Al", 5.987, 4.543, 17.603], ["Al", 4.567, 9.135, 17.756], ["Al", 5.163, 1.623, 17.559], ["Al", 1.374, 5.275, 17.601], ["Al", 9.987, 11.077, 17.571], ["Al", 3.26, 3.423, 17.595], ["Al", 6.612, 7.205, 17.556], ["Ti", 8.304, 7.029, 19.837], ["Ti", 4.352, 10.836, 19.841], ["Ti", 4.94, 3.271, 19.837], ["Al", 6.314, 8.902, 19.902], ["Al", 6.896, 1.378, 19.887], ["Al", 2.977, 5.146, 19.904], ["Al", 8.998, 9.865, 19.853], ["Al", 2.276, 2.305, 19.826], ["Al", 5.636, 6.107, 19.891], ["Al", 4.259, 0.4, 19.831], ["Al", 7.603, 4.192, 19.855], ["Al", 3.638, 7.956, 19.896], ["Ti", 5.375, 7.816, 22.15], ["Ti", 5.961, 0.266, 22.135], ["Ti", 2.017, 4.034, 22.129], ["Al", 3.405, 9.716, 22.145], ["Al", 3.991, 2.15, 22.131], ["Al", 7.354, 5.931, 22.144], ["Al", 6.078, 10.654, 22.144], ["Al", 6.66, 3.1, 22.151], ["Al", 2.715, 6.871, 22.163], ["Al", 1.318, 1.215, 22.146], ["Al", 4.68, 4.985, 22.16], ["Al", 8.039, 8.767, 22.149]]}, "run_times": ["r²SCAN relaxation of a bulk crystal, in our DFT code (1 atoms): 6 s on 8 vCPUs (AMD EPYC).", "r²SCAN relaxation of a bulk crystal, in our DFT code (4 atoms): 21 s on 16 vCPUs (AMD EPYC).", "r²SCAN relaxation of the bulk crystals on their common plane lattice, in our DFT code (4 atoms): 147 s on 16 vCPUs (Intel Xeon).", "search for the stack's forms with the learned potentials PET-MAD-XS and PET-MAD, 2 runs (125 atoms): 433 to 442 s each on 16 vCPUs (Intel Xeon).", "r²SCAN relaxation of the stack, in our DFT code, 6 runs (124 to 125 atoms): 1,025 to 4,150 s each on 16 vCPUs (AMD EPYC, Intel Xeon).", "r²SCAN single point of a strained bulk crystal, in our DFT code (1 atoms): 133 s on 16 vCPUs (AMD EPYC).", "r²SCAN single point, in our DFT code (125 atoms): 117 s on one H100.", "r²SCAN relaxation of one of the parted halves, in our DFT code, 3 runs (60 to 65 atoms): 92 to 628 s each on 16 vCPUs (Intel Xeon).", "r²SCAN single point, in our DFT code, 3 runs (60 to 65 atoms): 2,753 to 4,600 s each on 16 vCPUs (Intel Xeon).", "PBEsol relaxation of a bulk crystal, in our DFT code (1 atoms): 5 s on 8 vCPUs (AMD EPYC).", "PBEsol relaxation of a bulk crystal, in our DFT code (4 atoms): 71 s on 16 vCPUs (Intel Xeon).", "PBEsol single point, in our DFT code, 2 runs (60 to 65 atoms): 306 to 1,345 s each on 16 vCPUs (Intel Xeon).", "RPBE relaxation of a bulk crystal, in our DFT code (1 atoms): 5 s on 8 vCPUs (AMD EPYC).", "RPBE relaxation of a bulk crystal, in our DFT code (4 atoms): 60 s on 16 vCPUs (AMD EPYC).", "RPBE single point, in our DFT code, 2 runs (60 to 65 atoms): 713 to 999 s each on 16 vCPUs (AMD EPYC, Intel Xeon).", "PBEsol single point, in our DFT code (125 atoms): 29 s on one H100.", "RPBE single point, in our DFT code (125 atoms): 36 s on one H100.", "r²SCAN transmission in our DFT code (250 atoms): 137 s on one H100.", "PBEsol transmission in our DFT code (250 atoms): 109 s on one H100.", "LAK transmission in our DFT code (250 atoms): 201 s on one H100.", "PBEsol+SOC transmission in our DFT code (250 atoms): 632 s on one H100."]}